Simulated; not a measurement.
{"formula": "YPdIn", "space_group": "P-62m", "property": "phonon spectrum", "method": {"name": "harmonic phonons by finite displacements in r²SCAN", "program": "The DFT code for the forces and phonopy 4.13 for the interpolation, with our own scripts for the force constants and sums", "known_error": "In our tests on crystals that r²SCAN makes metals without moments, the entropy at 298 K was typically 2% from the measured one and at worst 13% too low (13 crystals), the highest optical frequency at Γ, without any longitudinal shift, typically 4% and at worst 14% (14), and the zone's boundary wasn't tested."}, "notes": ["The force constants are from frozen waves at 6 distinct wavevectors, on a superlattice that is at least 15 Å across.", "The electrons are smeared by 0.15 eV, which weakens any anomaly that comes from the Fermi surface.", "The sums over the modes are given whether or not the crystal survives to each temperature, and leave out anharmonicity, thermal expansion and the electrons' part.", "The k-points can move a metal's low modes far: in our tests a denser mesh raised one by half in one metal, and made a large imaginary one real in another.", "An instability that the Fermi surface causes between the calculated wavevectors could be missed, as could a weak one to a uniform strain.", "The Debye temperature is that of a Debye spectrum with the same mean frequency, and can lie far from the usual one, which rests on the sound waves.", "The dispersion's lines are in the reciprocal axes of the conventional cell, and run from Γ up to the wave that doubles the primitive cell. A point with * is interpolated, which is least sure for the lowest branches, and can make a real mode imaginary."], "caution": "The crystal's structure or ground state is in some doubt; see the notes after the results.", "values": {"has_imaginary_modes": false, "highest_frequency_cm-1": 188, "optical_frequencies_at_gamma_cm-1": [81, 81, 85, 97, 97, 99, 99, 104, 105, 105, 120, 120, 123, 123, 126, 126, 140, 148, 148, 161, 161, 161, 168, 169], "frequencies_at_zone_boundary_cm-1": {"M": [44, 50, 56, 68, 76, 82, 91, 95, 98, 100, 102, 108, 111, 115, 118, 122, 125, 127, 131, 135, 140, 143, 145, 161, 164, 166, 172], "L": [46, 49, 59, 69, 84, 85, 86, 92, 92, 104, 104, 106, 115, 116, 118, 121, 127, 128, 131, 134, 149, 153, 154, 161, 162, 167, 188], "A": [51, 51, 63, 63, 88, 88, 93, 101, 101, 104, 104, 111, 111, 113, 118, 118, 120, 129, 129, 129, 131, 142, 166, 166, 167, 167, 183]}, "dispersion_cm-1": {"(ζ, 0, 0)": {"ζ = 0": [0, 0, 0, 81, 81, 85, 97, 97, 99, 99, 104, 105, 105, 120, 120, 123, 123, 126, 126, 141, 148, 148, 161, 161, 161, 168, 169], "ζ = 1/4*": [23, 31, 52, 70, 78, 84, 88, 96, 97, 102, 104, 106, 109, 119, 122, 123, 125, 126, 127, 139, 140, 143, 155, 162, 164, 168, 170], "ζ = 1/2": [44, 50, 56, 68, 76, 82, 91, 95, 98, 100, 102, 108, 111, 115, 118, 122, 125, 127, 131, 135, 140, 143, 145, 161, 164, 166, 172]}, "(ζ, ζ, 0)": {"ζ = 0": [0, 0, 0, 81, 81, 85, 97, 97, 99, 99, 104, 105, 105, 120, 120, 123, 123, 126, 126, 141, 148, 148, 161, 161, 161, 168, 169], "ζ = 1/3*": [54, 54, 62, 63, 75, 75, 89, 89, 104, 105, 109, 109, 111, 111, 115, 120, 123, 123, 137, 137, 140, 140, 143, 155, 166, 170, 170], "ζ = 1/2": [44, 50, 56, 68, 76, 82, 91, 95, 98, 100, 102, 108, 111, 115, 118, 122, 125, 127, 131, 135, 140, 143, 145, 161, 164, 166, 172]}, "(0, 0, ζ)": {"ζ = 0": [0, 0, 0, 81, 81, 85, 97, 97, 99, 99, 104, 105, 105, 120, 120, 123, 123, 126, 126, 141, 148, 148, 161, 161, 161, 168, 169], "ζ = 1/4": [51, 51, 63, 74, 74, 81, 87, 97, 97, 101, 104, 106, 106, 114, 114, 120, 120, 136, 137, 137, 152, 155, 157, 157, 164, 164, 180], "ζ = 1/2": [51, 51, 63, 63, 88, 88, 93, 101, 101, 104, 104, 111, 111, 113, 118, 118, 120, 129, 129, 129, 131, 142, 166, 166, 167, 167, 183]}}, "density_of_states": {"bin_width_cm-1": 10, "percent_of_modes": [0, 0, 0, 1, 3, 5, 3, 5, 7, 8, 12, 11, 10, 8, 6, 7, 9, 2, 2]}, "mean_frequency_cm-1": 114, "mean_frequency_by_element_cm-1": {"Y": 122, "Pd": 108, "In": 113}, "debye_temperature_of_the_mean_frequency_K": 219, "widest_gap_cm-1": 0, "zero_point_energy_meV_per_atom": 21.2, "vibrational_free_energy_meV_per_atom": {"50 K": 20, "100 K": 14, "200 K": -12, "298 K": -50, "600 K": -210, "1000 K": -482}, "vibrational_entropy_J_per_K_mol_atoms": {"50 K": 5.8, "100 K": 16.9, "200 K": 32.1, "298 K": 41.7, "600 K": 58.8, "1000 K": 71.5}, "isochoric_heat_capacity_J_per_K_mol_atoms": {"50 K": 11.4, "100 K": 19.8, "200 K": 23.5, "298 K": 24.3, "600 K": 24.8, "1000 K": 24.9}, "isochoric_specific_heat_at_298_K_J_per_g_K": 0.235, "mean_on_site_force_constant_N_per_m": {"Y": 83, "Pd": 80, "In": 96}, "rms_displacement_along_one_axis_at_298_K_Å": {"Y": 0.093, "Pd": 0.097, "In": 0.095}, "rms_displacement_along_one_axis_at_0_K_Å": {"Y": 0.042, "Pd": 0.041, "In": 0.039}, "rms_displacement_by_axis_at_298_K_Å": {"Y": {"c": 0.087, "perpendicular to c": 0.096}, "Pd": {"c": 0.101, "perpendicular to c": 0.094}, "In": {"c": 0.102, "perpendicular to c": 0.09}}}, "structure": {"cell": {"a": 7.7, "c": 3.814}, "sites": [["Y", "3f", 0.4078, 0, 0], ["Pd", "1a", 0, 0, 0], ["Pd", "2d", "1/3", "2/3", 0.5], ["In", "3g", 0.7408, 0, 0.5]], "relaxed_in": "r²SCAN", "starting_structure": "a calculated one from the Materials Project"}, "ground_state": {"method": "r²SCAN", "program": "dft", "energy_above_hull_meV_per_atom": 0, "magnetic_order": "none"}, "notes_on_the_results": {"notes": ["The zone's boundary is listed only where a wave doubles the cell. The softest mode there has 39% of its kinetic energy on In, 32% on Pd and 30% on Y, and moves the atoms mostly perpendicular to c.", "The spectrum has no gap wider than 6 cm⁻¹.", "The remaining notes are on the crystal's structure and ground state.", "Learned potentials relaxed some other structures of this formula and put them higher, and DFT didn't calculate them, so one may still be lower."]}, "run_times": {"this_property": ["r²SCAN single point (9 atoms, 768 k-points): 66 s on 4 vCPUs (Intel Xeon).", "r²SCAN single point, 39 runs: from 39 s (9 atoms, 768 k-points) to 4.0 min (36 atoms, 192 k-points) on 16 vCPUs, summing to 79 min.", "phonopy, phonon spectrum and thermal properties from given force constants (9 atoms): 2 s on 4 vCPUs (AMD EPYC).", "phonopy, phonon density of states from given force constants (9 atoms): 2 s on 4 vCPUs (AMD EPYC).", "phonopy, phonon dispersion from given force constants (9 atoms): 2 s on 4 vCPUs (AMD EPYC).", "Together these used 21 vCPU-hours."]}}